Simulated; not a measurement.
{"formula": "K4LiPu3O8", "space_group": "C2/m", "property": "Bader charges", "method": {"name": "r²SCAN+U (U = 1 eV on Pu), with Bader's analysis of the density", "program": "our DFT code", "known_error": "In our tests on over 100 crystals, our DFT code's and VASP's mean charges of an element differed by 0.01 e in the median, and by about 0.3 e at most, in perchlorates, where our DFT code's match a calculation with all the electrons."}, "notes": ["Sites are numbered by element in the order of the structure's list, and are given only where an element's atoms differ by 0.05 e or more.", "A Bader charge is not an oxidation state: in a salt it's usually smaller, and in an alloy it also counts how the atoms share the space.", "Our own script averages the atoms' charges, and gives any maximum of the density on a bond between two like atoms of a non-metal or metalloid to those atoms.", "Electrons between the atoms, as in an electride, count as an atom's unless the density has a maximum there.", "The values leave out spin–orbit coupling.", "The remaining notes are on the crystal's structure and ground state.", "r²SCAN+U can choose the wrong magnetic order, or give one to a crystal that really has none.", "With a U, an order of the f orbitals can distort a crystal far more than it really does."], "caution": "The crystal's structure or ground state is in some doubt; see the notes after the results.", "values": {"mean_charges_e": {"K": 0.81, "Li": 0.92, "Pu": 2.24, "O": -1.36}, "charges_of_unlike_sites_e": {"Pu1": 2.34, "Pu2": 2.19}, "mean_basin_volumes_Å3": {"K": 18.9, "Li": 4.1, "Pu": 17.2, "O": 16.4}}, "structure": {"cell": {"a": 12.153, "b": 7.009, "c": 7.374, "beta": 123.27}, "sites": [["K", "2a", 0, 0, 0], ["K", "2b", 0, 0.5, 0], ["K", "4e", 0.25, 0.25, 0], ["Li", "2c", 0, 0, 0.5], ["Pu", "2d", 0, 0.5, 0.5], ["Pu", "4f", 0.25, 0.25, 0.5], ["O", "4i", 0.2399, 0, 0.6872], ["O", "4i", 0.2705, 0, 0.3063], ["O", "8j", 0.0232, 0.2714, 0.3121]], "relaxed_in": "r²SCAN+U (U = 1 eV on Pu)", "starting_structure": "a calculated one from the Alexandria database"}, "ground_state": {"method": "r²SCAN+U", "program": "our DFT code", "energy_above_hull_meV_per_atom": 48, "magnetic_order": "ferrimagnetic", "kind_of_order_is_decided_in_this_method": false}, "notes_on_the_results": {"notes": ["The remaining notes are on the crystal's structure and ground state.", "The crystal's structure is within 0.1 Å of space group R-3m.", "The crystal's relaxation began in space group R-3m with 16 atoms in the primitive cell, and didn't keep that symmetry.", "The ground state's moments on plutonium are the spins alone, without the orbital moments that spin–orbit coupling brings. The real moments on plutonium, and their order, may be quite different, or they may vanish.", "The magnetic order is undecided, since the lowest states are too close to rank with confidence.", "Against the structure on which the magnetic orders were first compared, the lowest one's relaxation shifts atoms by up to 0.05 Å.", "The ground state's Fermi level lies about 0.2 eV above a gap of about 0.8 eV, with 1 electron between them for every 16 atoms.", "The crystal comes out as a metal with its U, which suits insulators: a U favours moments, and an order of charges or orbitals that would open a gap can be missed."]}, "run_times": {"this_property": ["Our DFT code, r²SCAN+U single point with Bader charges (16 atoms, 1,024 k-points, spin-polarised): 1.7 min on 16 vCPUs (AMD EPYC)."]}}